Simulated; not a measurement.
{"formula": "Zn2Mo3O8", "space_group": "P6_3mc", "property": "relaxed structure and ground state", "method": {"name": "r²SCAN", "program": "ABINIT 10.8.3", "in_general": "The crystal is relaxed with density functional theory in ABINIT, a plane-wave PAW code, using r²SCAN, a meta-GGA functional, with spin. DFT starts from a learned potential's guess (PET-MAD or PET-OMat) where that lies near the starting structure, and from the starting structure too where the guess goes far. A few collinear magnetic orders are tried wherever a moment survives, and the relaxation keeps the starting symmetry unless such an order lowers it. All this is at 0 K, for perfectly ordered crystals, without zero-point energy, spin–orbit coupling, a Hubbard U or long-range dispersion forces. ABINIT's PAW files are the JTH set, which was made with PBE.", "caveats": ["With this program's PAW files, the formation energies of some oxides, nitrides and fluorides lay 0.04 to 0.07 eV per atom from another program's in tests."]}, "structure": {"cell": {"a": 5.769, "c": 9.933}, "sites": [["Zn", "2b", "1/3", "2/3", 0], ["Zn", "2b", "1/3", "2/3", 0.4325], ["Mo", "6c", 0.1454, 0.8546, 0.6986], ["O", "2a", 0, 0, 0.0564], ["O", "2b", "1/3", "2/3", 0.8045], ["O", "6c", 0.1666, 0.8334, 0.3156], ["O", "6c", 0.4883, 0.5117, 0.5835]], "relaxed_in": "r²SCAN", "starting_structure": "a measured one from the Crystallography Open Database", "before_relaxation": {"space_group": "P6_3mc", "cell": {"a": 5.784, "c": 9.9}, "sites": [["Zn", "2b", "1/3", "2/3", 0], ["Zn", "2b", "1/3", "2/3", 0.4353], ["Mo", "6c", 0.146, 0.854, 0.6986], ["O", "2a", 0, 0, 0.0567], ["O", "2b", "1/3", "2/3", 0.8034], ["O", "6c", 0.1672, 0.8328, 0.3152], ["O", "6c", 0.4884, 0.5116, 0.5823]]}}, "values": {"volume_Å3_per_atom": 11.01, "density_g_per_cm3": 6.34, "formation_energy_eV_per_atom": -1.982, "band_gap_eV": 1.92, "least_direct_gap_eV": 1.93, "magnetic_order": "none"}, "measured": ["Measured at an unlisted temperature: a = 5.784 Å and c = 9.900 Å (Abe et al., Journal of Solid State Chemistry, 2009; COD 1563740). The relaxed volume is 0.2% smaller. In the measured cell, the relaxed fractional coordinates put every atom within 0.03 Å of its measured place."], "notes_on_the_results": {"notes": ["Relaxed Zn₂Mo₃O₈: space group P6_3mc, 26 atoms in the primitive cell, 11.01 Å³ per atom, 6.34 g/cm³", "Neighbours: Zn1 has 4 O (1 at 1.94 and 3 at 1.97 Å) [ZnO₄ tetrahedron, angles 103 to 115°]. Zn2 has 6 O (3 at 2.03 and 3 at 2.16 Å) [ZnO₆ octahedron, angles 77 to 96°]. Mo has 6 O at 1.95 to 2.15 Å and 2 Mo at 2.52 Å [MoO₆ octahedron, uneven bonds, angles 79 to 101°]. O1 has 3 Mo at 2.03 Å. O2 has 1 Zn at 1.94 Å and 3 Mo at 2.15 Å. O3 has 2 Mo at 1.95 Å and 1 Zn at 2.03 Å. O4 has 2 Zn at 1.97 and 2.16 Å and 2 Mo at 2.08 Å. The shortest Zn–Mo distance is 3.24 Å and Zn–Zn 3.40 Å.", "Formation energy: −1.982 eV per atom, from hcp Zn (space group P6_3/mmc), bcc Mo (space group Im-3m) and O₂ molecules.", "Magnetism: no moments survive from a start with parallel spins.", "Band gap (r²SCAN): 1.92 eV, indirect, from a point near k = (0.33, 0.19, 0) to M. At their nearest, the two edges' k-points lie 0.23 Å⁻¹ apart. The least direct gap is 1.93 eV, at M. Here k is in the reciprocal axes of the conventional cell."]}, "run_times": {"this_calculation": ["The learned potential PET-MAD, first guess at the structure, which DFT may not use (26 atoms): 13 s on 4 vCPUs (AMD EPYC).", "ABINIT, r²SCAN single point, 2 runs (26 atoms): 5.3 min (75 k-points) and 10 min (32 k-points, spin-polarised, light settings) on 16 vCPUs (AMD EPYC).", "The learned potential PET-OMat, finite-difference Hessian to precondition DFT's relaxation (26 atoms): 11 s on 4 vCPUs (AMD EPYC).", "ABINIT, r²SCAN relaxation (26 atoms, 32 k-points, 3 steps): 12 min on 16 vCPUs (AMD EPYC).", "ABINIT, r²SCAN single point with band energies (26 atoms, 48 k-points, bands at 74 k-points): 12 min on 16 vCPUs (AMD EPYC).", "Together these used 11 vCPU-hours."]}}